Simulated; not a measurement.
{"formula": "Ni2Pt6Ge", "space_group": "C2/m", "property": "orbital make-up of the electronic states", "method": {"name": "r²SCAN, with Löwdin's projections of the states", "program": "our DFT code", "known_error": "In our tests on 61 crystals, our DFT code and VASP agreed within 0.05 eV on a centre and 1 point on a share nine times in ten, but another choice of orbitals often changes a share by 10 to 60% of itself, and typically moves a centre by 0.1 eV, or by 0.3 for an early metal's d and 0.7 for a metal's p."}, "notes": ["Our DFT code projects the states on free atoms' orbitals, made orthogonal by Löwdin's method, and our own script averages over energy, so counts and shares are approximate.", "A shell's centre is the mean energy of the middle 80% of its filled states, over all its element's atoms, and its marks are the means around their 10% and 90% points. Its count includes its share of the bonds, so a formally empty shell has one too.", "Energies are from the Fermi level, and states are counted down to −12 eV, or −17 for Ge 4s and Ge 4p. A shell may have gaps between its marks, so its centre is a mean and needn't be a level. Weight in a distant band can pull a mark far out, and the centre too.", "Densities of states are of both spins, and are converged to about 5%, except beside narrow peaks and in dips. Those at the Fermi level are averaged over about 0.1 eV, so beside a steep edge they take in its tail.", "The rest of the states lies in shells that aren't named, such as most elements' outer s, or in no orbital, as between the atoms. Most metals' empty p shells aren't projected on, so their neighbours' counts and shares take in part of that weight.", "These states are calculated without spin–orbit coupling, which would split Pt 5d.", "The remaining notes are on the crystal's structure and ground state.", "r²SCAN can give a metal moments that are too large, or that the real one lacks, and can choose the wrong order."], "caution": "The crystal's structure or ground state is in some doubt; see the notes after the results.", "values": {"filled_shells": {"Ni 3d": {"electrons_per_atom": 8.7, "centre_eV": -2.11, "lower_mark_eV": -4.4, "upper_mark_eV": -0.7}, "Pt 5d": {"electrons_per_atom": 9.0, "centre_eV": -3.66, "lower_mark_eV": -6.2, "upper_mark_eV": -1.0}, "Ge 4s": {"electrons_per_atom": 1.4, "centre_eV": -10.04, "lower_mark_eV": -11.7, "upper_mark_eV": -2.8}, "Ge 4p": {"electrons_per_atom": 2.8, "centre_eV": -5.43, "lower_mark_eV": -7.7, "upper_mark_eV": -1.8}}, "states_at_the_fermi_level_per_eV_per_atom": 0.73, "mean_states_per_eV_per_atom_in_ranges_from_the_fermi_level": {"−1.5 to 0 eV": 1.16, "−0.3 to 0 eV": 0.67, "0 to 0.3 eV": 0.77, "0 to 1.5 eV": 0.53}, "shares_at_the_fermi_level_percent": {"Pt 5d": 57, "Ni 3d": 31, "Ge 4p": 3, "Ge 4s": 1, "the rest": 8}, "states_at_the_fermi_level_per_eV_per_atom_of_its_element": {"Ni 3d": 1.02, "Pt 5d": 0.62, "Ge 4s": 0.094, "Ge 4p": 0.17}}, "structure": {"cell": {"a": 8.559, "b": 3.88, "c": 8.037, "beta": 104.56}, "sites": [["Ni", "4i", 0.3148, 0, 0.7618], ["Pt", "4i", 0.0099, 0, 0.3153], ["Pt", "4i", 0.338, 0, 0.4465], ["Pt", "4i", 0.3442, 0, 0.0959], ["Ge", "2a", 0, 0, 0]], "relaxed_in": "r²SCAN", "starting_structure": "a calculated one from the Alexandria database"}, "ground_state": {"method": "r²SCAN", "program": "our DFT code", "energy_above_hull_meV_per_atom": 53, "magnetic_order": "ferromagnetic", "kind_of_order_is_decided_in_this_method": false}, "notes_on_the_results": {"notes": ["Within 1.5 eV of the Fermi level the density of states, per eV and atom and averaged over about 0.1 eV, is highest (1.58) at the lower end of that range. Within 1.5 eV of the Fermi level it is lowest (0.28) at the upper end of that range.", "The remaining notes are on the crystal's structure and ground state.", "The magnetic order is undecided, since the lowest states are too close to rank with confidence."]}, "run_times": {"this_property": ["Our DFT code, r²SCAN single point with density of states (9 atoms, 500 k-points, 3,249-point k-mesh for the density of states, spin-polarised): 2.3 min on 16 vCPUs (AMD EPYC)."]}}